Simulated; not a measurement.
{"formula": "CuSi2P3", "space_group": "Cc", "property": "refractive index and optical absorption", "method": {"name": "r²SCAN by independent particles, moved to HSE06's gap, without excitons, local fields, phonons or spin–orbit coupling", "program": "dft", "known_error": "In our tests on 54 crystals with direct gaps over 1.2 eV, it missed the refractive index measured below the gap by 3% on average, while Abbe numbers were about a quarter too high, and absorption near the edge was often only half the measured."}, "notes": ["The onsets share the error of HSE06's gap. In our tests on 80 compounds of Cu or Ag, HSE06 missed the measured gap by 0.35 eV on average, and was usually too narrow.", "Coordinates of k are in the reciprocal axes of the conventional cell."], "caution": "Some of these results are doubtful; see the notes after them.", "structure": {"cell": {"a": 6.383, "b": 11.104, "c": 6.389, "beta": 109.06}, "sites": [["Cu", "4a", 0, 0.0859, 0], ["Si", "4a", 0.0054, 0.249, 0.4969], ["Si", "4a", 0.4834, 0.0824, 0.4958], ["P", "4a", 0.1176, 0.0832, 0.3728], ["P", "4a", 0.1245, 0.2527, 0.8769], ["P", "4a", 0.1267, 0.4183, 0.3739]], "relaxed_in": "r²SCAN", "starting_structure": "a calculated one from the Alexandria database"}, "values": {"refractive_index_at_long_wavelengths": 3.41, "electronic_permittivity": 11.6, "refractive_index_at_589_nm": 4.23, "refractive_index_at_589_nm_by_polarisation": {"nearly perpendicular to the bc plane": 3.99, "along b": 4.17, "at 3° from c": 4.5}, "birefringence_at_long_wavelengths": 0.108, "birefringence_at_589_nm": 0.517, "abbe_number": null, "onset_of_direct_absorption_at_1_per_μm_eV": 1.88, "onset_above_band_gap_eV": 0.9, "onset_of_direct_absorption_at_10_per_μm_eV": 2.18, "direct_absorption_at_589_nm_per_μm": 7.2, "efficiency_of_an_ideal_solar_cell_0.5_μm_thick_by_direct_absorption_percent": 13.3}, "ground_state": {"method": "r²SCAN", "program": "dft", "energy_above_hull_meV_per_atom": 0, "magnetic_order": "none"}, "notes_on_the_results": {"notes": ["Every transition is moved up by 0.46 eV, which makes the least direct gap 0.98 eV, as in HSE06. That is also its band gap.", "The transition across r²SCAN's least direct gap, at the zone-boundary point k = (0, 1, 0), is forbidden or nearly so: its Kane energy 2|p|²/m is under 0.01 eV. The first transition at that point whose mean Kane energy is 1 eV or more lies 1.87 eV higher.", "Direct absorption that is under 1 per μm, but can still matter in a thick piece, begins at the least direct gap of 0.98 eV.", "Some polarisation reaches 1 per μm at 1.84 eV, and at 1.95 eV all of them do, a spread of 0.11 eV.", "Up to 8 eV, the mean ε₂, smoothed, has a peak of 17 at 4.3 eV.", "Light of 589 nm lies above the direct gap, so the index there is the real part of a complex one, which we haven't tested and which can change fast with the wavelength. The mean index rises by 0.3798 from 656 to 486 nm, for an Abbe number of 8.5, which doesn't count, since the crystal absorbs at or near those wavelengths.", "Sunlight (AM1.5G) offers 49.4 mA/cm² above the band gap of 0.98 eV, of which a film 500 nm thick on a mirror, with no reflection at its front, absorbs 21.7. With only the radiative loss of a perfect absorber with that gap, a film's efficiency would be 13.3%.", "The remaining notes are on the crystal's structure and ground state.", "At its size, the gap in r²SCAN is typically 20 to 40% too narrow, by our tests, and can be under half the real one."]}, "run_times": {"this_property": ["HSE06 single point with band energies (12 atoms, 80 k-points, bands at 4 k-points): 1.9 min on 16 vCPUs (AMD EPYC).", "r²SCAN single point with independent-particle optics, 2 runs (12 atoms, 180 k-points): 19 s (1 k-point for the optics, 17 empty bands) and 5.9 min (43 empty bands) on 4 vCPUs (AMD EPYC).", "Together these used 56 vCPU-minutes."]}}